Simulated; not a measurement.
{"formula": "RbFe(SO4)2", "space_group": "C2/m", "property": "effective masses", "method": {"name": "r²SCAN+U without spin–orbit coupling or phonons, as the bare bands' conductivity masses, averaged over each edge's carriers at 300 K", "program": "The DFT code and BoltzTraP2 26.3.1"}, "notes": ["A carrier's mass is the harmonic mean over directions.", "The distance to the next band is the least at one k-point, among the states within 0.1 eV of the edge.", "The masses are averaged over magnetic domains.", "The moments are held in their order, which a real crystal may have lost at 300 K. Another order, even of nearly the same energy, can halve or double a heavy mass.", "Values are capped at 50 mₑ. A heavier mass is only rough, and the interpolation's noise can make it far too light.", "These masses can depend strongly on the U, and with the same U two codes differed by a quarter in one of our tests. Real carriers in such a crystal may hop as small polarons, which are left out.", "The remaining notes are on the crystal's structure and ground state.", "In our tests on oxides, the gap in r²SCAN with a U missed measured ones by 0.5 eV on average, and was about as often too wide as too narrow.", "r²SCAN+U can choose the wrong magnetic order, or give one to a crystal that really has none."], "caution": "Some of these results are doubtful; see the notes after them.", "structure": {"cell": {"a": 8.207, "b": 5.2, "c": 8.224, "beta": 95.89}, "sites": [["Rb", "2a", 0, 0, 0], ["Fe", "2c", 0, 0, 0.5], ["S", "4i", 0.3735, 0, 0.6933], ["O", "4i", 0.2391, 0, 0.559], ["O", "4i", 0.3178, 0, 0.8548], ["O", "8j", 0.0228, 0.2682, 0.326]], "relaxed_in": "r²SCAN+U (U = 2.5 eV on Fe)", "starting_structure": "a calculated one from the Alexandria database"}, "values": {"electron_mass_mₑ": 31, "electron_masses_by_direction_mₑ": {"along a": 15, "along b": 36, "normal to the ab plane": "over 50"}, "electron_density_of_states_mass_mₑ": 22, "effective_density_of_conduction_states_at_300_K_per_cm3": 2.6e+21, "distance_to_the_next_conduction_band_of_its_spin_eV": 0.04, "hole_mass_mₑ": 6.9, "hole_masses_by_direction_mₑ": {"along b": 5.0, "at 16° from a": 5.2, "at 16° from the normal to the ab plane": 22}, "hole_density_of_states_mass_mₑ": 7.4, "effective_density_of_valence_states_at_300_K_per_cm3": 5.1e+20, "distance_to_the_next_valence_band_of_its_spin_eV": 0.07}, "ground_state": {"method": "r²SCAN+U", "program": "dft", "energy_above_hull_meV_per_atom": 0, "magnetic_order": "antiferromagnetic"}, "notes_on_the_results": {"notes": ["Electrons: 14.7 mₑ along a, 36.2 along b and 1400 normal to the ab plane, with a harmonic mean of 31.1. Their density-of-states mass, with all bands and valleys, is 21.9 mₑ. At the edge's own wavevector, the next band of its spin lies 0.07 eV higher. Among the states within 0.1 eV of the edge, that vertical distance falls to about 0.04 eV.", "The magnetic cell is twice as large as the crystal's primitive cell. That folds the bands, so the next band can be the same one, brought from another wavevector."], "on_the_method": {"known_error": "We have no test on magnets or on bands as narrow as its electrons' and holes', whose masses depend strongly on the functional and the U, and whose real carriers often hop as small polarons."}}, "run_times": {"this_property": ["r²SCAN+U single point with band energies, 5 runs (24 atoms, 128 k-points, spin-polarised): from 28 s (bands at 1 k-point) to 3.9 min (bands at 320 k-points) on 16 vCPUs (Intel Xeon), summing to 8.6 min.", "BoltzTraP2, band interpolation and Boltzmann transport (24 atoms, 18 bands, 374 irreducible k-points): 7 s on 4 vCPUs (AMD EPYC).", "Together these used 2.3 vCPU-hours."]}}